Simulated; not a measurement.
{"formula": "Cu8Se3S3", "space_group": "R-3m", "property": "Bader charges", "method": {"name": "r²SCAN, with Bader's analysis of the density", "program": "our DFT code", "known_error": "In our tests on over 100 crystals, our DFT code's and VASP's mean charges of an element differed by 0.01 e in the median, and by about 0.3 e at most, in perchlorates, where our DFT code's match a calculation with all the electrons."}, "notes": ["A Bader charge is not an oxidation state: in a salt it's usually smaller, and in an alloy it also counts how the atoms share the space.", "Our own script averages the atoms' charges, and gives any maximum of the density on a bond between two like atoms of a non-metal or metalloid to those atoms.", "Electrons between the atoms, as in an electride, count as an atom's unless the density has a maximum there."], "structure": {"cell": {"a": 6.976, "c": 17.342}, "sites": [["Cu", "6c", 0, 0, 0.2475], ["Cu", "18h", 0.1564, 0.8436, 0.0782], ["Se", "9d", 0.5, 0, 0.5], ["S", "3a", 0, 0, 0], ["S", "6c", 0, 0, 0.3757]], "relaxed_in": "r²SCAN", "starting_structure": "a calculated one from the Alexandria database"}, "values": {"mean_charges_e": {"Cu": 0.54, "Se": -0.6, "S": -0.84}, "mean_basin_volumes_Å3": {"Cu": 13.8, "Se": 22.1, "S": 22.3}}, "ground_state": {"method": "r²SCAN", "program": "our DFT code", "energy_above_hull_meV_per_atom": 75, "magnetic_order": "none"}, "run_times": {"this_property": ["Our DFT code, r²SCAN single point with Bader charges (14 atoms, 7×7×7 k-mesh): 60 s on 4 vCPUs (Intel Xeon)."]}}